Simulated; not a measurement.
{"film": "amorphous In–Zn oxide (In:Zn = 1:2)", "defect": "one added Cl", "series": "Added Cl atoms in amorphous In–Zn oxide (In:Zn = 1:2), from site to site", "method": "Plane-wave PAW DFT in our DFT code, at the one k-point (¼, ¼, ¼) and at the film's own fixed lattice. r²SCAN found the structures, with the middle of a smooth cutoff at 330 eV in the searches and then at 540 eV. HSE06, DD-PBE0 and HISS are single points at those structures, at 510 eV. DD-PBE0 has 1/ε∞ = 0.249 of exact exchange, by the film's calculated ε∞, and HISS is a double range-separated hybrid. An even number of electrons was relaxed without spin, and then tested for a lower magnetic state in r²SCAN, but not in the hybrids. \"HSE06, relaxed\" is no single point, but has each structure converged again in HSE06. At each charge DFT relaxed starting structures about the site. Where a first round of those gave a form of the wanted sort, with an even number of electrons, a learned potential proposed more. The lowest form of that sort was taken, which needn't be the lowest in the cell. Where hops were searched, it then settled, step by step, into any lower minimum that it reaches with its charge kept, either over less than 0.2 eV or, if that minimum is no hop away, by a way no higher than its lowest hop. The film wasn't annealed about it. Only the ion Cl⁻ was searched, between the film's atoms or in the place of an O that it pushes out. The first starts lay within about 3.5 Å of the chosen O, and were followed wherever they relaxed to. A formation energy has the Fermi level at the same method's conduction edge, counts Cl from ½Cl₂ at rest, and has Kumagai and Oba's correction for a charge's images. The edges are from a 2×2×2 mesh through Γ. Electrons that spread over more than a quarter of the atoms are the band's, and give no value. Atoms' charges and spins, lengths and harmonic wavenumbers are r²SCAN's, the last with all but the defect's own atoms held. A free energy adds the ideal gases, those atoms' modes and an O₂'s spin states, less the chosen O's three modes for each O of the film that those atoms include or replace, and no other change in the film's vibrations or edges. To see whether the glass itself had relaxed, each of r²SCAN's forms was undone and relaxed, which can miss a gain. A form one hop away wasn't, and may include one. It's the end of a hop that was recorded, and others may end lower. In, Ga and Zn count as bonded to O, F or N within 2.65, 2.35 and 2.5 Å, and to Cl within 0.35 more. Two anions are bonded within 2.1 Å, or 2.3 with Cl. A metal's count of O leaves out an added O₂. Its bond to O is broken or made if it passes that length by 0.15 Å on both sides. Coordinates are in Å from the middle of the defect's anions, or from the O that has most of a lone hole, as are a form's distances to the chosen site and to other forms. The film's change leaves out any atom that is added or taken out, with its bonds.", "film's_making": "The film is modelled by 7 cubic, periodic and stoichiometric cells of 156 atoms, with no surface and no hydrogen of their own. A learned potential cooled each from a melt, at 10 K/ps from 1,900 to 700 K, at no pressure. 1 more of this film's cells was dropped for beginning to crystallise. r²SCAN relaxed the cells to zero pressure, though a cube keeps a shear stress of about 1 GPa, and aged them: it put a vacancy (neutral, and +2) or a proton at each O, or a hydride beside each metal atom, relaxed, undid that and relaxed again, and kept any form that was over 0.04 eV lower with no O–O or metal–metal bond. A wider search can still find lower ones. A sputtered or ALD film isn't made so, and its structure may differ.", "known_errors": "At 30 sites of ten such defects in three compositions, r²SCAN's search was repeated with up to twice the starts and other random shakes. Of their 55 forms, 51 kept their energy within 0.05 eV. The other four differed by 0.3 to 0.5 eV (20 to 35% of r²SCAN's mean gap), two each way, so a search can miss a lower form. In cells four times as large, relaxed again in r²SCAN at the lower cutoff and with no new search, 55 formation energies moved by 0.13 eV, and 39 levels by 0.12 (root mean squares; both about 9% of that gap). Those of charged added O, of two holes and of two trapped electrons moved by up to 0.5. At the same structures, 16 r²SCAN levels differed in VASP by 0.04 eV, and 47 formation energies by 0.08 (root mean squares; 3 and 6% of that gap).", "lab_check": "No energy or level of this defect in an amorphous film was compared with a measurement, so those and their trends with composition are unchecked. In crystals, the enthalpies of making ZnCl₂, GaCl₃ and InCl₃ from their metals' oxides and Cl₂, with O₂ given off, were compared with measured ones, at 298 K and with r²SCAN's harmonic modes. HSE06's were 0.06 eV off for each Cl (a root mean square; 25% of these small enthalpies), within our bar of 0.2 eV, r²SCAN's 28%, DD-PBE0's 24% and HISS's 9%. HSE06's changes between metals were off by 12% of the measured changes, within our bar of 50%. None has dispersion, which would lower these open crystals, so errors may cancel there. HSE06's gap of amorphous InGaZnO₄ is 21% under measured ones, and DD-PBE0's and HISS's are 8 to 9% over.", "cell": {"atoms": "In24 Zn48 O84", "side_Å": 12.46, "film's_density_g/cm³": 6.17}, "site": "cell 1, site 154, an O that was chosen at random, apart from its cell's others", "cell's_gap_eV": {"r²SCAN": 0.96, "HSE06": 2.05, "DD-PBE0": 2.73, "HISS": 2.94, "HSE06, relaxed": 2.13}, "calculated_static_permittivity_in_the_correction": 14.1, "charges": [{"charge": "−1", "starting_structures": "45", "it_is": "a chloride ion", "its_anions": [{"atom": "Cl", "its_metals_(and_how_many_O_each_has)": "Zn at 2.33 Å (4 O), Zn at 2.51 Å (3 O), Zn at 2.66 Å (4 O)", "Bader_charge_e": -0.69}], "from_the_chosen_site_Å": 3.44, "film's_change": {"furthest_move": "O by 1.98 Å", "move_over_0.5_Å": "12 O, 3 Zn and 3 In", "bonds_broken": "5 In–O and 6 Zn–O", "bonds_made": "9 In–O and 4 Zn–O"}, "atoms_within_3.5_Å_xyz": "Cl 0.00 0.00 0.00; Zn -1.92 1.08 0.75; Zn 1.67 1.28 -1.38; Zn 0.19 -1.33 -2.30; O 1.27 -2.48 -1.13; O 3.02 0.43 -0.27; O -1.59 0.36 2.62; Zn 0.23 1.16 2.88; O 1.11 0.32 -2.93; Zn 0.36 -3.12 0.52; O -1.53 2.80 -0.07; Zn 2.81 0.96 1.54; Zn -1.53 -1.61 2.57; O -1.63 -1.89 -2.32; O -3.40 0.14 -0.09; O 1.51 2.37 1.93; O 0.23 -2.48 2.34; O 1.89 0.00 2.93", "its_own_atoms'_wavenumbers_cm⁻¹": [265, 153, 135], "formation_energy_eV": {"r²SCAN": -0.99, "HSE06": -0.91, "DD-PBE0": -1.23, "HISS": -1.71, "HSE06, relaxed": -0.95}, "of_which_the_images'_correction_in_r²SCAN_eV": 0.06, "to_add_for_a_free_energy_eV": {"against": "1 bar of Cl₂"}}], "notes": ["At charge −1, this is the form into which it settled while its hops were searched, 0.23 eV under the first search's lowest in r²SCAN.", "At charge −1, the film doesn't go back once the defect is undone, but in r²SCAN stays 0.12 eV over where it began."], "note_on_the_runs": "A run of rough relaxations has up to four, with the time of all and the steps of the longest.", "run_times": ["rough r²SCAN relaxations of a search, in our DFT code, 16 runs (156 to 157 atoms): 78 to 1,633 s each on 4 vCPUs (AMD EPYC, AMD EPYC 9755, Intel Xeon).", "relaxations with a learned potential, and not DFT (157 atoms): 6 s on one shared H100.", "r²SCAN relaxation and single point, in our DFT code, 4 runs (156 to 157 atoms): 164 to 280 s each on 8 vCPUs (AMD EPYC, AMD EPYC 9755).", "single points in HSE06, DD-PBE0, HISS, with the search for lower states, in our DFT code, 2 runs (157 atoms): 37 to 40 s each on one H100.", "HSE06 relaxation and single point, in our DFT code, 2 runs (157 atoms): 22 to 25 s each on one H100.", "r²SCAN force constants by finite differences, in our DFT code, 3 runs (156 to 157 atoms): 137 to 332 s each on 8 vCPUs (AMD EPYC, AMD EPYC 9755).", "the molecule Cl₂ in each method, with its modes, in our DFT code (2 atoms): 147 s on 8 vCPUs (AMD EPYC).", "rough r²SCAN relaxations of a search, in our DFT code (156 atoms): 11 s on one H200.", "r²SCAN relaxation and single point, in our DFT code (156 atoms): 20 s on one H200.", "single points in HSE06, DD-PBE0, HISS, with the search for lower states, in our DFT code (156 atoms): 81 s on one H200.", "HSE06 relaxation and single point, in our DFT code (156 atoms): 23 s on one H200.", "single points in r²SCAN, HSE06, DD-PBE0, HISS, with the search for lower states, in our DFT code (156 atoms): 101 s on one H200.", "single points in HSE06, with the search for lower states, in our DFT code (156 atoms): 31 s on one H200."]}